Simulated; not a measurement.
{"formula": "Ba2SnO2Se2", "space_group": "I4/mmm", "property": "lattice thermal conductivity", "of": {"temperature_K": 300}, "method": {"name": "the phonons' Boltzmann equation with three-phonon, four-phonon and isotope scattering, and wave-like tunnelling between branches, on forces from r²SCAN", "program": "The DFT code, phono3py 4.13 and FourPhonon 1.3, with our own scripts for the force constants", "known_error": "In our test of r²SCAN near 300 K on 7 crystals with such strongly damped phonons, it was typically a factor of 1.4 from the measured value, and mostly too low."}, "notes": ["The crystal is taken as perfectly ordered, and any mixing of its elements on one kind of site, as in a solid solution, would usually lower the conductivity, and greatly if their masses differ widely.", "The conductivity is a mean over directions, for the perfect lattice as it is at 0 K, whether or not that survives to this temperature.", "The force constants were fitted to the forces in 98 randomly displaced supercells, with Born charges found by perturbation theory with r²SCAN.", "The strongest bonds set the cubic forces' share, which says little of a loosely held atom.", "The carriers' medians are weighted by the heat that each mode carries, and that of the free path needn't be the product of the other two. These medians follow whichever modes still carry the heat, so more scattering can raise them.", "The carriers' speed along a direction is only its part that way, and the figures that name no direction are of the mean.", "Branches are counted from the lowest at each wavevector.", "The phonons' mesh has 1,350 wavevectors, and a listed mode's share of the heat is that of all its equivalent wavevectors together. The modes nearest Γ also stand for the longer waves that the mesh misses, so their shares, and those of the lowest frequencies, depend on the mesh.", "Tunnelling between branches is in the conductivity, and is left out of the shares of the heat and of the medians.", "Wavevectors q are in the reciprocal axes of the conventional cell.", "The values leave out spin–orbit coupling.", "The remaining notes are on the crystal's structure and ground state.", "With spin–orbit coupling a gap in r²SCAN is usually too narrow, so it needn't be nearer the real one than the gap without."], "caution": "Some of these results are doubtful; see the notes after them.", "structure": {"cell": {"a": 4.44, "c": 16.037}, "sites": [["Ba", "4e", 0, 0, 0.3802], ["Sn", "2a", 0, 0, 0], ["O", "4c", 0, 0.5, 0], ["Se", "4e", 0, 0, 0.164]], "relaxed_in": "r²SCAN", "starting_structure": "a calculated one from the Alexandria database"}, "values": {"conductivity_W_per_m_K": 4.1, "conductivity_by_axis_W_per_m_K": {"a": 5.4, "b": 5.4, "c": 1.5}, "isotopically_pure_conductivity_W_per_m_K": 4.1, "conductivity_in_100_nm_grains_W_per_m_K": 2.7, "conductivity_by_axis_within_one_100_nm_grain_W_per_m_K": {"a": 3.7, "b": 3.7, "c": 0.7}, "frequency_below_which_heat_is_carried_in_100_nm_grains_cm-1": {"50%": 61, "90%": 147}, "percent_of_heat_by_the_lowest_three_branches_in_100_nm_grains": 62, "lattice_thermal_diffusivity_mm2_per_s": 2.4, "isochoric_heat_capacity_MJ_per_m3_K": 1.72, "heat_carriers": {"median_free_path_nm": 34, "median_speed_km_per_s": 2.6, "median_lifetime_ps": 10, "percent_of_heat_capacity_that_carries_half_the_heat": 1.0}, "heat_carriers_along_the_best_direction": {"median_speed_km_per_s": 2.2, "median_lifetime_ps": 8.4, "percent_of_heat_capacity_that_carries_half_the_heat": 0.7}, "heat_carriers_along_the_worst_direction": {"median_speed_km_per_s": 1.3, "median_lifetime_ps": 28, "percent_of_heat_capacity_that_carries_half_the_heat": 0.06}, "frequency_below_which_heat_is_carried_cm-1": {"50%": 42, "90%": 120}, "percent_of_heat_by_frequency_cm-1": {"0 to 20": 15, "20 to 40": 33, "40 to 60": 17, "60 to 80": 11, "80 to 100": 10, "100 to 120": 4, "120 to 140": 2, "140 to 160": 3, "160 to 180": 1, "over 180": 5}, "percent_of_heat_by_branch": {"1": 25, "2": 30, "3": 18, "4": 5, "5": 5, "6": 3, "7 to 21": 13}, "modes_that_carry_the_most_heat": [{"branch": 2, "at": "q = (1/15, 0, 1/3)", "equivalent_wavevectors": 8, "frequency_cm-1": 21, "speed_km_per_s": 3.2, "lifetime_ps": 71, "percent_of_heat": 5.1}, {"branch": 1, "at": "q = (1/15, 0, 0)", "equivalent_wavevectors": 4, "frequency_cm-1": 8, "speed_km_per_s": 1.8, "lifetime_ps": 480, "percent_of_heat": 4.8}, {"branch": 1, "at": "q = (1/15, 0, 2/3)", "equivalent_wavevectors": 8, "frequency_cm-1": 25, "speed_km_per_s": 2.6, "lifetime_ps": 84, "percent_of_heat": 2.8}, {"branch": 3, "at": "q = (1/15, 1/15, 1/3)", "equivalent_wavevectors": 8, "frequency_cm-1": 39, "speed_km_per_s": 4.8, "lifetime_ps": 19, "percent_of_heat": 2.6}, {"branch": 2, "at": "q = (0, 0, 1/3)", "equivalent_wavevectors": 2, "frequency_cm-1": 10, "speed_km_per_s": 1.3, "lifetime_ps": 560, "percent_of_heat": 2.3}, {"branch": 1, "at": "q = (0, 0, 1/3)", "equivalent_wavevectors": 2, "frequency_cm-1": 10, "speed_km_per_s": 1.3, "lifetime_ps": 560, "percent_of_heat": 2.3}, {"branch": 2, "at": "q = (1/15, 0, 0)", "equivalent_wavevectors": 4, "frequency_cm-1": 18, "speed_km_per_s": 3.6, "lifetime_ps": 54, "percent_of_heat": 2.2}, {"branch": 3, "at": "q = (1/15, 0, 1/3)", "equivalent_wavevectors": 8, "frequency_cm-1": 27, "speed_km_per_s": 3.0, "lifetime_ps": 29, "percent_of_heat": 1.9}], "heat_capacity_weighted_anharmonic_linewidth_percent_of_frequency": 5.1, "cubic_forces_at_classical_thermal_displacements_percent_of_harmonic": 19, "four_phonon_percent_of_heat_carrying_phonons_scattering": 9, "tunnelling_percent_of_conductivity": 6}, "ground_state": {"method": "r²SCAN", "program": "dft", "energy_above_hull_meV_per_atom": 88, "magnetic_order": "none"}, "notes_on_the_results": {"notes": ["The conductivity would be 10% higher without four-phonon scattering, and unchanged in the relaxation-time approximation.", "Our own correction for the longest sound waves, which phono3py's mesh samples poorly, gives 11% of the conductivity.", "The grains' walls are taken to scatter every phonon. The conductivity in grains includes 0.22 W/(m K) of tunnelling, which was calculated again with the walls' scattering added to the modes' widths. The values by axis within one grain include tunnelling.", "Tunnelling isn't calculated again for the mean values without four-phonon scattering and with one isotope of each element, but is held at 0.23 W/(m K).", "By the fitted force constants, the lowest optical mode at Γ is 62 cm⁻¹, moving the atoms mostly perpendicular to c, with 66% of its kinetic energy on Ba and 34% on Se; and the lowest mode of the waves that double the cell, at the zone-boundary point q = (0, 0, 1), is 20 cm⁻¹, moving the atoms mostly perpendicular to c, with 47% of its kinetic energy on Ba, 28% on Se and 20% on Sn. Under 40 cm⁻¹ the fit can be off by tens of cm⁻¹, and can hide a weak instability. A mode can be low because its atoms are heavy, so these shares needn't show which atom is held most loosely.", "At 300 K its phonons are strongly damped. Heat then also shifts their frequencies, which is left out, and can change the value by a third or more.", "A separate calculation of its harmonic spectrum, by frozen waves, found no imaginary mode at its own wavevectors.", "The remaining notes are on the crystal's structure and ground state.", "In r²SCAN, a gap as narrow as this crystal's is often half the real one, or less."]}, "run_times": {"this_property": ["Drawing of randomly displaced supercells: 1 s on 4 vCPUs (Intel Xeon).", "r²SCAN single point, 102 runs: from 7 s (21 atoms, 36 k-points) to 33 s (35 atoms, 3×3×3 k-mesh) on 16 vCPUs, summing to 23 min.", "r²SCAN DFPT permittivity and Born charges with their ground state (7 atoms, 243 k-points, further k-points of its own for the field's response): 34 s on 16 vCPUs (Intel Xeon).", "phono3py and FourPhonon, phonon Boltzmann transport with three-phonon scattering and randomly sampled four-phonon processes, after a fit of force constants to given forces (7 atoms, 1,350 three-phonon q-points): 2.9 min on 16 vCPUs (AMD EPYC).", "Together these used 7.2 vCPU-hours."]}}